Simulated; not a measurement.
{"formula": "Al2O3", "space_group": "Cmc2_1", "property": "band gap", "method": {"name": "HSE06, without phonons or spin–orbit coupling, but for the values that name the coupling", "program": "dft"}, "values": {"band_gap_eV": 6.06, "gap_type": "direct", "valence_top_at": "Γ", "conduction_bottom_at": "Γ", "least_direct_gap_eV": 6.06, "band_gap_with_spin_orbit_eV": 6.05}, "measured": ["Measured on Al2O3 (phase not stated): band gap 8.8 eV (approximate).", "Measured on Al2O3 (R-3c): band gap 8.8 eV.", "Measured on Al2O3 (sapphire, R-3c): band gap 9.0 eV.", "Measured on Al2O3 (α, R-3c): band gap 8.8 eV (300 K).", "Measured on Al2O3 (R-3c): band gap 9.0 eV."], "structure": {"cell": {"a": 9.671, "b": 5.511, "c": 4.93}, "sites": [["Al", "8b", 0.1681, 0.1606, 0], ["O", "4a", 0, 0.2188, 0.0574], ["O", "8b", 0.2211, 0.1198, 0.6559]], "relaxed_in": "r²SCAN", "starting_structure": "a calculated one from the Alexandria database"}, "ground_state": {"method": "r²SCAN", "program": "dft", "energy_above_hull_meV_per_atom": 98, "band_gap_eV": 4.97, "magnetic_order": "none"}, "notes_on_the_results": {"notes": ["The gap with spin–orbit coupling is HSE06's, less the 0.01 eV that the coupling takes from the gap in r²SCAN on this structure.", "The remaining notes are on the crystal's structure and ground state.", "The crystal lies 98 meV per atom above another structure of this formula, a measured one (COD 2300448) in space group R-3c."], "on_the_method": {"known_error": "In our tests on 19 crystals other than halides to which it gave over 6 eV, HSE06 missed the measured gap, mostly an edge of absorption, by 0.65 eV on average, and was usually too narrow."}}, "run_times": {"this_property": ["HSE06 single point with band energies (10 atoms, 48 k-points, bands at 4 k-points): 10 s on 16 vCPUs (AMD EPYC).", "r²SCAN+SOC single point with band energies (10 atoms, 72 k-points, with a search for the band edges over many further k-points): 11 s on 16 vCPUs (AMD EPYC).", "Together these used 5.6 vCPU-minutes.", "Of these, the runs added for a study of the band edges with spin–orbit coupling (methods run: r²SCAN+SOC) used 2.9 vCPU-minutes.", "A calculation may also rest on runs that weren't added for it."]}}